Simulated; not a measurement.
{"title": "A matched pair for the selective deposition of HfO₂: HfCpCl₃, with no inhibitor, on H-terminated Si and on SiO₂", "precursor": "HfCpCl₃ [trichloro(cyclopentadienyl)hafnium]", "series": ["Selective deposition: HfCpCl₃ [trichloro(cyclopentadienyl)hafnium], with no inhibitor, on two surfaces. The first is each member in turn, and the second is amorphous SiO₂ with 4.1 OH per nm²", "Selective deposition: each precursor, with no inhibitor, on two surfaces. The first is Si(100)-(2×1), with one H on each dimer atom, and the second is amorphous SiO₂ with 4.1 OH per nm²"], "method": "Plane-wave PAW DFT, on periodic slabs. Learned potentials quenched any glass and proposed the poses and paths, and r²SCAN+rVV10 refined the lowest, so it gives the structures, bond lengths and charges. The other functionals' energies are single points on those structures, with hybrids only where the slab has a gap. A lower pose or path may exist, and only a few sorts of first reaction were searched.", "known_errors": "Such calculations failed our test of whether they predict a measured selectivity. A kinetic rule, which we fixed beforehand, turned their energies into a call of growth on one surface, on the other, or with no selectivity. It was right for 22 of 50 published cases (44%), where always saying “no selectivity” is right for 25. Of the 25 selective cases it got 6 and had 3 backwards, and it called 9 of the other 25 selective. Where all the functionals agreed it was right for 19 of 38. On 24 further cases it got 11, as does that same guess. This tests the slabs, the energies and that rule together, and says nothing of any one energy's accuracy. The simpler comparisons of rates that are given here weren't tested themselves, and neither they nor the methods' agreement should be read as a forecast of whether or where a film grows. Each surface is one small, ideal patch, which is taken to stay as it is. A rate is that of the most reactive site that was found, however scarce, so a face with few such sites can seem as reactive as one with many. Steps, grain boundaries, dirt, later reactions, the precursor's decomposition in the gas and the growth of nuclei are left out, so a ratio of first steps' rates isn't a film's selectivity. This method's transition states missed our check against measurements: r²SCAN+rVV10 put 18 of 19, mostly of small molecules on silicon and metals, lower against the gas than experiments do, and was off by 0.38 eV on average (76% of their mean size, or 3.7 decades in a rate at 250 °C), and rev-vdW-DF2 by 0.30 eV (59%). A second check judged r²SCAN+rVV10's mean errors by pass marks that we fixed beforehand. Its measurements are mostly of small molecules, and its desorptions mostly of weakly bound ones, near 200 K. The 55 free-energy barriers to desorption from metals were 22% off, mostly too high, which passes, but is no better than guessing one value for all (rev-vdW-DF2 was 30% off, mostly too low, and misses). Without Au and Ag r²SCAN+rVV10's error is 32%, which would miss. The 31 on bare oxides and graphite were 18% off, which passes (rev-vdW-DF2 was 29% off, and misses). The 20 prefactors of desorption were 1.5 decades off, mostly too high, which only just passes, but is no better than guessing one value for all. The 16 free-energy barriers to a first reaction on metals were 26% off, mostly too low, which misses (rev-vdW-DF2 was 26% off, mostly too low, and misses). The 14 free-energy barriers to a layer's decomposition on metals were 51% off, mostly too high, which misses, and is no better than guessing one value for all (rev-vdW-DF2 was 50% off, and misses). The worst was four times too high, in a perfect layer that left its fragments no free site, and 3 more layers gave no value. The 10 chances that a precursor reacts at a collision were 4.2 decades off, too high in 8, which misses, and is no better than guessing one value for all (rev-vdW-DF2 was 4.0 decades off, too high in 8, and misses). About half of those references are our estimates from the dose that saturates a face, whereas the calculation is for its best site. The 12 chances that H₂ or CH₄ reacts at a collision with a metal were 1.6 decades off, too high in 12, which passes (rev-vdW-DF2 was 1.0 decades off, too high in 10, and passes). The 43 full layers' densities were 27% off, which misses. On metals the outcome was right for 42 of 43 molecules that react on heating, and 18 of 27 that leave whole, which misses. Another 5 of its slowest cases hadn't ended. No rate was checked for a precursor of Mo, Ru or Hf, on a native oxide, or for any precursor on a layer. Our H-terminated Si(100) is taken to keep all its H, but a dimer's loss of H₂ costs only 2.2 eV on average in r²SCAN+rVV10. So a hot face has some bare dimers, whose reactions are left out, and can outweigh those that are given. The SiO₂ slab isn't in its lowest form. The values here count from the slab as it was prepared, unless they say otherwise.", "definitions": "Energies are electronic ones, in eV, with no zero-point term. A binding energy, a top and a reaction energy count from the surface and the molecule apart, and are negative where they lie lower. A reaction's top is its highest saddle, or what stands in for one, and its products may lie higher still. Its barrier is that top above the whole molecule's bound state, as it's given. No barrier was searched between that state and the gas or a path's start, so the desorption barrier is taken as the binding's size. A reaction's values are those of the site where its path was followed, and its product may lie lower at another. A table of the fastest reaction's rates takes each method's own fastest at each temperature. A star marks what is bound to the surface, and ·H a molecule or ligand that has taken up a hydrogen.", "rates": {"about": "Rates are by transition-state theory, from each named method's energies on r²SCAN+rVV10's structures, with a value for each temperature. The spread is the range of the methods' logarithms. rev-vdW-DF2 and optB88-vdW are close kin, so their agreement shows little. Gases are ideal, with their translation, rigid rotation, symmetry number and spin. Calculated vibrations are r²SCAN+rVV10's harmonic ones, of the whole molecule and of the surface's light atoms that it engages. A small imaginary one counts as real, and any under 50 cm⁻¹ is raised to that. Estimated vibrations come from a rule of ours, which turns a gas's rigid motions into soft vibrations and is fitted to calculated ones, so their prefactors are only typical ones. On 919 calculated states, most of them outside that fit, it misses the free energy's thermal part by 12% on average (about 13-fold in a rate at 280 °C), and by far more with bulky ligands, so it's shifted to match a like calculated state where there is one. Every site is taken to cover 0.2 nm², to match the calculated one, to ignore its neighbours and to trap each molecule that strikes it while it's empty. Desorption follows from that by detailed balance. “At once” marks a constant over kT/h, about 10¹³ s⁻¹, where this theory fails and no spread is given. A reaction's rate is how fast an unreacted site is converted for good, if that were its only reaction. A product can fall back until its by-product leaves, or until a further step uses it up, which is assumed to take a second. Only the time that a site spends unreacted is counted, so a rate can exceed that step's. The rate includes the wait for a molecule, so it can't exceed the collisions, and methods that all reach that limit may still differ on the barrier. Tunnelling, other conformers and a weakly bound molecule's free gliding are left out, so the spread isn't the whole error. These are single steps on an ideal face, and not rates of growth.", "celsius": [150, 250, 350], "pressures_Pa": {"precursor": 10}}, "surfaces": {"H-terminated Si": {"is": "Si(100)-(2×1), with one H on each dimer atom", "note": "This is the flat monohydride, whereas a wafer that was last cleaned in HF is rougher and richer in H.", "slab's_band_edges_from_the_vacuum_eV": {"r²SCAN+rVV10": {"highest_filled": -5.24, "lowest_empty": -3.56}, "HSE06-D3(BJ)": {"highest_filled": -5.49, "lowest_empty": -3.37}}}, "SiO₂": {"is": "amorphous SiO₂ with 4.1 OH per nm²", "note": "This is one patch of 1.5 nm² of one glass, whose sites differ from each other and from other patches'. It has strained small rings, and hollows about 5 Å deep.", "slab's_band_edges_from_the_vacuum_eV": {"r²SCAN+rVV10": {"highest_filled": -8.15, "lowest_empty": -1.93}, "HSE06-D3(BJ)": {"highest_filled": -9.09, "lowest_empty": -1.75}}}}, "precursor_on_the_clean_surfaces": {"H-terminated Si": {"cell": "1.18 nm², 80 atoms before the gas, 2×2 k-points and 510 eV", "whole_molecule": {"held_by": "no bond or hydrogen bond, going by distances", "shortest_distances_Å": {"its Hf to the face's H": 3.0}, "binding_energy_eV": {"r²SCAN+rVV10": -0.47, "rev-vdW-DF2": -0.45, "optB88-vdW": -0.63, "HSE06-D3(BJ)": -0.67, "ωB97M-V": -0.61, "spread": "0.22 eV (47%)"}, "vibrations": "calculated", "desorption": {"log10_rate_constant_per_second": {"r²SCAN+rVV10": ["at once", "at once", "at once"], "rev-vdW-DF2": ["at once", "at once", "at once"], "optB88-vdW": [11.3, 12.5, "at once"], "HSE06-D3(BJ)": [10.8, 12.1, 13.0], "ωB97M-V": [11.4, 12.6, "at once"]}}}, "fastest_reaction_by_r²SCAN+rVV10_at_250_C": {"equation": "Si–H* + HfCpCl₃ → Si–Cl* + HfH(C₅H₅)Cl₂", "sort": "a swap of its Cl for the hydrogen of the face's Si–H", "lengths_at_its_top_Å": {"Si–H, parting": 2.0, "Si–Cl, forming": 2.21, "Hf–H, forming": 1.92}, "barrier_eV": {"r²SCAN+rVV10": 1.2, "rev-vdW-DF2": 1.14, "optB88-vdW": 1.18, "HSE06-D3(BJ)": 1.14, "ωB97M-V": 1.25, "spread": "0.11 eV (9%)"}, "top_eV": {"r²SCAN+rVV10": 0.73, "rev-vdW-DF2": 0.68, "optB88-vdW": 0.55, "HSE06-D3(BJ)": 0.47, "ωB97M-V": 0.64, "spread": "0.26 eV (36%)"}, "reaction_energy_with_the_by_product_in_the_gas_eV": {"r²SCAN+rVV10": 1.08, "rev-vdW-DF2": 1.0, "optB88-vdW": 0.99, "HSE06-D3(BJ)": 0.98, "ωB97M-V": 0.99, "spread": "0.10 eV (9%)"}, "desorption_barrier_of_the_by_product_eV": {"r²SCAN+rVV10": 0.58, "rev-vdW-DF2": 0.53, "optB88-vdW": 0.68, "HSE06-D3(BJ)": 0.8, "ωB97M-V": 0.7, "spread": "0.27 eV (47%)"}, "vibrations": "calculated", "log10_prefactor_per_second_at_250_C": 11.9}, "log10_rate_of_the_fastest_reaction_per_site_per_second": {"r²SCAN+rVV10": [-11.2, -9.4, -8.1], "rev-vdW-DF2": [-10.6, -8.9, -7.7], "optB88-vdW": [-9.0, -7.7, -6.7], "HSE06-D3(BJ)": [-8.1, -6.8, -6.0], "ωB97M-V": [-10.0, -8.4, -7.4], "spread": [3.1, 2.6, 2.1]}, "other_reactions": [{"equation": "HfCpCl₃ → Hf(C₅H₅)Cl₂* + Cl*, opening one of the face's Si–Si bonds", "r²SCAN+rVV10": {"top_eV": 1.28, "reaction_energy_eV": 0.52}, "notes_on_the_results": {"doubts": ["At 250 °C its product mostly falls back."]}}, {"equation": "Si–H* + HfCpCl₃ → Si–HfCl₃* + CpH", "doubts": ["Some of these results are doubtful; see the notes after them."], "r²SCAN+rVV10": {"top_eV": 1.54, "reaction_energy_with_the_by_product_in_the_gas_eV": 1.54}, "notes_on_the_results": {"doubts": ["Its saddle is very loose, or another motion's."]}}]}, "SiO₂": {"cell": "1.45 nm², 101 atoms before the gas, 1×1 k-points and 540 eV", "whole_molecule": {"held_by": "2 bonds between its Hf and the face's O and 3 hydrogen bonds between its Cl and the face's H", "shortest_distances_Å": {"its Hf to the face's O": 2.35, "its Cl to the face's H": 2.23}, "its_most_stretched_bond": "Hf–Cl, by 6%", "bader_charge_of_the_bound_molecule_e": -0.01, "binding_energy_eV": {"r²SCAN+rVV10": -1.14, "rev-vdW-DF2": -0.85, "optB88-vdW": -1.12, "HSE06-D3(BJ)": -1.18, "ωB97M-V": -1.29, "spread": "0.44 eV (39%)"}, "vibrations": "calculated", "desorption": {"log10_prefactor_per_second_at_250_C": 19.0, "log10_rate_constant_per_second": {"r²SCAN+rVV10": [6.9, 9.2, 10.8], "rev-vdW-DF2": [10.3, 12.0, "at once"], "optB88-vdW": [7.1, 9.4, 10.9], "HSE06-D3(BJ)": [6.4, 8.8, 10.5], "ωB97M-V": [5.1, 7.8, 9.6], "spread": [5.2, 4.2, null]}}}, "fastest_reaction_by_r²SCAN+rVV10_at_250_C": {"equation": "O–H* + HfCpCl₃ → O–Hf(C₅H₅)Cl₂* + HCl", "doubts": ["Some of these results are doubtful; see the notes after them."], "sort": "exchange of its Cl with the face's O–H", "lengths_at_its_top_Å": {"O–H, parting": 1.41, "H–Cl, forming": 1.41, "Hf–O, forming": 2.04}, "barrier_eV": {"r²SCAN+rVV10": 0.72, "rev-vdW-DF2": 0.53, "optB88-vdW": 0.58, "HSE06-D3(BJ)": 0.67, "ωB97M-V": 0.94, "spread": "0.41 eV (57%)"}, "top_eV": {"r²SCAN+rVV10": -0.41, "rev-vdW-DF2": -0.32, "optB88-vdW": -0.54, "HSE06-D3(BJ)": -0.5, "ωB97M-V": -0.35, "spread": "0.22 eV (54%)"}, "reaction_energy_with_the_by_product_in_the_gas_eV": {"r²SCAN+rVV10": -0.43, "rev-vdW-DF2": -0.41, "optB88-vdW": -0.58, "HSE06-D3(BJ)": -0.58, "ωB97M-V": -0.48, "spread": "0.17 eV (40%)"}, "desorption_barrier_of_the_by_product_eV": {"r²SCAN+rVV10": 0.35, "rev-vdW-DF2": 0.31, "optB88-vdW": 0.39, "HSE06-D3(BJ)": 0.37, "ωB97M-V": 0.34, "spread": "0.08 eV (23%)"}, "vibrations": "calculated", "log10_prefactor_per_second_at_250_C": 12.6, "notes_on_the_results": {"doubts": ["Another proposed path, which might be lower, came to nothing in DFT.", "A path with a saddle 0.38 eV lower was passed over, for its poorer product or its other stages."]}}, "log10_rate_of_the_fastest_reaction_per_site_per_second": {"r²SCAN+rVV10": [2.9, 1.9, 1.2], "rev-vdW-DF2": [1.9, 1.0, 0.5], "optB88-vdW": [4.0, 3.1, 2.3], "HSE06-D3(BJ)": [3.8, 2.7, 1.9], "ωB97M-V": [2.1, 1.3, 0.7], "spread": [2.1, 2.1, 1.8]}, "other_reactions": [{"equation": "O–H* + HfCpCl₃ → O–HfCl₃* + CpH", "r²SCAN+rVV10": {"top_eV": -0.02, "reaction_energy_with_the_by_product_in_the_gas_eV": -0.46}, "notes_on_the_results": {"doubts": ["A neighbouring proton served, and at the path's end its group hasn't got the reacting group's own in return."]}}]}}, "comparison": {"about": "These are calculated steps on ideal slabs, and no forecast of whether or where a film grows, even where the methods agree. A rule that we built on such steps called 22 of 50 published cases of selective deposition rightly (44%), where always saying “no selectivity” gets 25. What follows comes from the same states as the rates above. The precursor's uptake is how often an empty site gains it for at least a second. Where the bound molecule stays that long, every collision is assumed to count, less any that a calculated saddle before that state turns back. Otherwise it's the collisions times the chance of its likeliest reaction that leaves its central atom there. It has a range where a product can fall back or carry that atom off, or where the whole molecule, if it ignored its neighbours, would fill most sites but leaves within a second, as the further step that uses that state up takes a second or no time. Where r²SCAN+rVV10 has a by-product leave within that second, its calculated exit is the further step, and gives no range.", "log10_of_the_precursor's_uptake_on_H-terminated Si_over_that_on_SiO₂": {"r²SCAN+rVV10": ["-24.4 to -14.1", "-19.6 to -11.3", "-16.3 to -9.3"], "rev-vdW-DF2": ["-22.0 to -12.5", "-17.6 to -9.9", "-14.7 to -8.2"], "optB88-vdW": ["-22.6 to -13.0", "-18.5 to -10.8", "-15.4 to -8.9"], "HSE06-D3(BJ)": ["-22.0 to -11.8", "-18.1 to -9.6", "-15.1 to -7.9"], "ωB97M-V": ["-21.6 to -12.2", "-19.8 to -9.7", "-18.6 to -8.0"], "spread": [2.8, 2.2, 3.9]}, "at_250_C": "By r²SCAN+rVV10, on H-terminated Si the precursor is taken up by reacting (Si–H* + HfCpCl₃ → Si–HfCl₃* + CpH), at under 10^-10 s⁻¹, or at about 10^-9 s⁻¹ if the product of another path (Si–H* + HfCpCl₃ → Si–Cl* + HfH(C₅H₅)Cl₂), which can fall back or desorb, is used up at once. On H-terminated Si that reaction may have an easier way than the one that is given, so the rate may be too low. On SiO₂ the precursor is taken up by reacting (O–H* + HfCpCl₃ → O–Hf(C₅H₅)Cl₂* + HCl), at about 10^2 s⁻¹. On SiO₂ that reaction may have an easier way than the one that is given, so the rate may be too low. Its calculated uptake is at least tenfold faster on SiO₂ by all 5 methods."}, "run_times": {"about": "Measured hours of all the calculations that this pair draws on, most of which other records share. A card is a GPU.", "programs": ["dft", "dft", "PET-MAD-S 1.6.0", "simple-dftd3 1.7"], "r²SCAN+rVV10": {"core_hours": 373.59, "card_hours": 0.05}, "rev-vdW-DF2": {"core_hours": 10.28}, "optB88-vdW": {"core_hours": 8.79}, "HSE06-D3(BJ)": {"core_hours": 24.3, "card_hours": 0.04}, "ωB97M-V": {"core_hours": 88.36, "card_hours": 0.1}, "searches, and other runs": {"core_hours": 122.53, "card_hours": 0.15}}}